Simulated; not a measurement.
{"material": "amorphous Ge₄₂Te₅₈", "family": "selector and phase-change alloys", "design": {"base": "Ge", "second": "Te", "second_percent": 58, "third": null, "third_percent": 0, "fourth": null, "fourth_percent": 0}, "nominal_atomic_percent": {"Ge": 42.0, "Te": 58.0}, "method": "One cell of this glass, which learned potentials quenched from the melt and DFT then relaxed. One cell's values scatter about the glass's. The melts were cooled under a load, which was chosen to bring six trial glasses near their measured densities. So fast a quench leaves more disorder than a real glass has, and the composition may really crystallise or unmix. VASP then calculated the cells in r²SCAN+rVV10 at one k-point, without spin. A learned potential proposes how the ions follow a strain or a field, and directions in which it slides are pinned. That can leave one cell's modulus a fifth too high. The moduli are Voigt's averages, an upper bound. Neighbours are counted within 0.4 Å of the sum of their covalent radii but not across four-membered rings, and their means are over the atoms. The mean bond length averages each kind of bond's median. The formation energy is from the elements' crystals and molecules, with no correction. The electrons' responses are plain r²SCAN's. The spectrum is of independent electrons on a finer mesh, with the empty bands raised by HSE06's shift. Tauc's line is fitted where α is 100,000 to 400,000 per cm. The index is at 1550 nm, from that spectrum alone. The index leaves out the defects' absorption, below the Tauc gap or under 0.25 eV in r²SCAN. A nearly gapless cell's index can be a fifth from the others'.", "check_against_measurements": {"summary": "Against measurements on chalcogenide films and glasses, this method's mean error, and its root-mean-square error in a change, were: density 3% low and 4% (32 cases, and 1 with no value); Young's modulus 14% low and 20% (32 cases); index 7% high and 11% (18 cases); dielectric constant κ 4% high and 24% (8 cases, and 2 with no value); Tauc gap 22% low and 29% (27 cases). Over amorphous materials of all sorts, they were 1% high and 2% for 50 bond lengths, and 1% high and 13% for 53 coordination numbers. Between like materials the Tauc gap did no better than predicting no change. There were too few cases to judge dielectric constant κ. No formation energy or thermal conductivity was compared.", "properties": {"density": {"bar": "met", "least_change_taken_as_resolved": "10%"}, "Young's modulus": {"bar": "missed, with an error in a change of 20%, against a bar of 13% and 44% for predicting no change", "least_change_taken_as_resolved": "22%"}, "refractive index": {"bar": "missed, with an error in a change of 11%, against a bar of 3.5% and 22% for predicting no change", "least_change_taken_as_resolved": "13%"}, "mean bond length": {"bar": "missed, with an error in a change of 2.7% among films, against a bar of 2% and 22% for predicting no change", "least_change_taken_as_resolved": "4%"}, "mean coordination number": {"bar": "missed, with an error in a change of 13% (15% among films), against a bar of 10% and 69% for predicting no change", "least_change_taken_as_resolved": "17%"}}, "failed": {"Tauc gap, between like materials": "an error in a change of 29%, against a bar of 9% and 24% for predicting no change"}}, "atoms_in_the_cell": {"Ge": 42, "Te": 58}, "density_g_per_cm3": 5.553, "youngs_modulus_gpa": 28.357, "mean_coordination": 2.82, "mean_bond_length_angstrom": 2.742, "formation_energy_ev_per_atom": 0.068, "bulk_modulus_gpa": 21.528, "shear_modulus_gpa": 11.073, "failures": [], "structure_from_the_learned_potential": {"cubic_cell_side_angstrom": 14.642, "positions_angstrom": {"Ge": [[6.683, 6.839, 5.699], [1.651, 7.045, 13.318], [11.398, 1.333, 5.652], [10.32, 4.268, 14.527], [2.431, 3.358, 4.81], [13.119, 9.072, 5.843], [9.71, 12.741, 14.075], [0.569, 6.888, 3.062], [14.411, 12.381, 6.561], [11.41, 14.559, 11.894], [8.954, 3.16, 7.69], [12.381, 4.417, 12.756], [13.975, 1.273, 4.557], [2.239, 11.052, 14.287], [6.037, 4.733, 13.734], [8.937, 9.697, 4.974], [3.342, 7.173, 0.768], [6.087, 5.251, 9.759], [0.025, 11.581, 3.233], [0.841, 13.466, 1.807], [6.109, 13.583, 13.291], [8.939, 1.409, 14.146], [0.94, 3.96, 11.396], [6.106, 11.257, 11.075], [4.468, 1.705, 7.384], [1.326, 9.046, 8.354], [12.939, 9.911, 1.629], [7.051, 7.381, 1.734], [4.371, 12.298, 0.116], [1.095, 5.764, 7.099], [4.379, 2.165, 11.573], [9.665, 10.69, 11.187], [9.656, 4.065, 3.764], [8.298, 8.875, 8.541], [8.26, 7.428, 12.396], [7.93, 0.817, 5.15], [13.151, 1.442, 10.679], [2.85, 1.71, 0.945], [4.2, 9.848, 3.433], [0.557, 14.243, 7.997], [2.334, 1.155, 8.819], [12.812, 11.759, 8.474]], "Te": [[0.553, 3.13, 8.975], [4.645, 7.137, 3.17], [5.397, 13.667, 7.46], [3.647, 4.665, 6.66], [0.084, 4.526, 4.559], [1.586, 8.232, 5.884], [12.69, 0.352, 8.177], [9.354, 0.207, 7.212], [8.192, 11.789, 9.345], [11.794, 4.068, 2.073], [9.214, 11.874, 3.593], [14.255, 6.207, 11.389], [14.333, 2.576, 13.208], [14.38, 6.274, 0.491], [0.381, 12.838, 13.99], [9.891, 7.015, 0.019], [4.204, 3.09, 2.876], [6.061, 2.374, 9.53], [6.07, 13.648, 4.835], [10.6, 9.972, 6.911], [0.396, 12.384, 10.071], [12.577, 7.897, 3.462], [2.333, 6.99, 9.586], [8.93, 7.198, 4.094], [7.952, 4.77, 11.747], [13.501, 9.112, 9.275], [7.577, 4.683, 1.343], [1.848, 9.637, 1.846], [6.541, 9.628, 6.049], [2.668, 0.278, 11.294], [8.079, 6.021, 7.989], [2.095, 4.78, 1.278], [3.387, 4.538, 12.074], [10.215, 8.207, 10.557], [6.061, 8.493, 10.359], [6.967, 3.134, 5.776], [5.55, 1.587, 13.824], [11.096, 4.002, 6.161], [12.911, 13.318, 4.626], [1.848, 9.49, 12.294], [2.672, 11.191, 8.877], [11.859, 11.856, 11.941], [7.633, 13.945, 0.875], [9.68, 1.305, 3.273], [1.897, 0.858, 5.445], [3.47, 13.818, 2.084], [0.042, 1.31, 1.952], [10.304, 10.624, 1.396], [11.482, 0.272, 14.534], [12.064, 8.596, 13.894], [12.848, 6.972, 7.585], [5.848, 10.62, 1.436], [4.496, 8.293, 8.063], [8.774, 0.075, 11.75], [7.869, 10.539, 13.088], [1.852, 11.707, 5.185], [5.51, 7.39, 13.817], [11.344, 3.364, 10.549]]}}, "structure_relaxed_by_dft": {"cubic_cell_side_angstrom": 14.621, "positions_angstrom": {"Ge": [[6.746, 6.944, 5.452], [1.379, 7.194, 13.532], [11.364, 1.209, 5.853], [10.122, 4.123, 14.531], [2.331, 3.302, 4.755], [13.062, 9.226, 5.987], [9.937, 12.51, 14.191], [0.482, 6.716, 3.178], [14.586, 12.003, 6.629], [11.274, 0.084, 11.734], [8.8, 3.301, 7.633], [12.194, 4.608, 12.651], [13.996, 1.132, 4.616], [2.371, 10.919, 14.273], [6.028, 4.865, 13.678], [9.041, 9.803, 4.902], [3.289, 6.916, 0.783], [5.903, 5.272, 9.674], [0.072, 11.628, 3.317], [0.868, 13.429, 1.819], [6.337, 13.585, 13.263], [9.216, 1.433, 14.248], [1.036, 3.846, 11.464], [5.918, 11.229, 11.062], [4.343, 1.689, 7.395], [1.175, 8.877, 8.367], [13.477, 9.905, 1.672], [7.136, 7.5, 1.637], [4.552, 12.161, 0.101], [1.034, 5.661, 7.143], [4.459, 2.143, 11.68], [9.451, 10.82, 10.961], [9.712, 3.97, 3.855], [8.187, 8.955, 8.448], [8.123, 7.564, 12.235], [7.868, 0.804, 5.245], [12.916, 1.724, 10.528], [2.886, 1.53, 0.719], [4.302, 9.615, 3.552], [0.695, 14.018, 8.013], [2.313, 1.114, 8.87], [12.774, 11.756, 8.718]], "Te": [[0.503, 3.061, 9.016], [4.752, 6.862, 3.18], [5.204, 13.556, 7.573], [3.555, 4.548, 6.671], [14.518, 4.424, 4.65], [1.557, 8.087, 5.871], [12.772, 0.197, 8.25], [9.216, 0.353, 7.432], [7.829, 11.922, 9.217], [11.755, 3.978, 1.964], [9.462, 12.066, 3.671], [14.529, 6.227, 11.421], [14.031, 2.562, 13.101], [14.007, 6.286, 0.569], [0.347, 12.561, 14.05], [9.839, 7.131, 14.366], [3.993, 3.188, 2.649], [6.004, 2.378, 9.493], [6.103, 13.489, 4.989], [10.586, 10.279, 6.953], [0.521, 12.328, 10.183], [12.625, 8.078, 3.548], [2.431, 6.855, 9.49], [9.13, 7.202, 4.07], [7.852, 4.909, 11.624], [13.418, 9.008, 9.498], [7.646, 4.685, 1.245], [1.998, 9.267, 1.755], [6.531, 9.683, 5.785], [2.667, 0.32, 11.379], [7.911, 6.07, 7.91], [1.692, 4.673, 1.302], [3.446, 4.466, 12.352], [10.059, 8.282, 10.418], [5.982, 8.531, 10.257], [7.023, 3.265, 5.518], [5.554, 1.535, 13.986], [11.153, 3.915, 6.239], [13.0, 13.154, 4.724], [1.958, 9.41, 12.204], [2.681, 10.954, 8.835], [11.769, 12.03, 11.514], [7.905, 13.866, 0.861], [9.7, 1.19, 3.378], [1.986, 0.769, 5.344], [3.511, 13.758, 2.022], [14.565, 1.216, 1.982], [10.644, 10.685, 1.49], [11.694, 0.214, 14.33], [11.806, 8.972, 13.701], [12.662, 7.059, 7.641], [6.028, 10.646, 1.687], [4.391, 8.318, 7.895], [8.697, 0.551, 11.7], [7.881, 10.648, 13.046], [2.089, 11.652, 5.046], [5.487, 7.546, 13.848], [11.26, 3.738, 10.262]]}}, "run_times": ["melt and quench on a learned NEP in LAMMPS, and an anneal on PET-MAD-S 1.6, 6 runs (100 atoms): 656 to 902 s each on 4 vCPUs (Intel Xeon).", "r²SCAN+rVV10 relaxation in VASP, 6 runs (100 atoms): 395 to 958 s each on 16 vCPUs (AMD EPYC, Intel Xeon).", "r²SCAN response to a field in VASP (100 atoms): 2,610 s on 16 vCPUs (AMD EPYC).", "r²SCAN+rVV10 force constants in VASP (100 atoms): 658 s on 16 vCPUs (Intel Xeon).", "r²SCAN+rVV10 elastic constants in VASP, 6 runs (100 atoms): 773 to 1,177 s each on 16 vCPUs (AMD EPYC, Intel Xeon).", "HSE06 levels in VASP, 4 runs (100 atoms): 123 to 243 s each on 16 vCPUs (AMD EPYC, Intel Xeon).", "r²SCAN optical spectrum in VASP, 4 runs (100 atoms): 327 to 457 s each on 16 vCPUs (AMD EPYC, Intel Xeon).", "r²SCAN response to a field in VASP, with no result, 3 runs: 69 to 143 s each on 16 vCPUs (AMD EPYC, Intel Xeon)."]}